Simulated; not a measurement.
{"formula": "Rb4Cl3F", "space_group": "Cmmm", "property": "spin–orbit splittings at the band edges", "method": {"name": "r²SCAN with spin–orbit coupling", "program": "dft", "known_error": "In our tests on 11 semiconductors with no atom heavier than tellurium, r²SCAN's split-off energies were typically 5% under the measured ones (in Carrier and Wei, arXiv:cond-mat/0403409), while its gaps are usually too narrow, and its spin splittings have had only one test against measurement (Sakano et al., arXiv:1205.3005)."}, "notes": ["The bands, and so the gap, were made self-consistent with spin–orbit coupling, with no atom moved.", "The crystal has an inversion, which with time reversal keeps every level twofold, so no band's spins are split.", "The remaining notes are on the crystal's structure and ground state.", "The gap of a halide in r²SCAN+rVV10 is typically 25 to 35% too narrow, by our tests."], "caution": "Some of these results are doubtful; see the notes after them.", "structure": {"cell": {"a": 8.96, "b": 12.643, "c": 4.473}, "sites": [["Rb", "4g", 0.2257, 0, 0], ["Rb", "4j", 0, 0.2327, 0.5], ["Cl", "2c", 0.5, 0, 0.5], ["Cl", "4e", 0.25, 0.25, 0], ["F", "2d", 0, 0, 0.5]], "relaxed_in": "r²SCAN+rVV10", "starting_structure": "a calculated one from the Alexandria database"}, "values": {"r²SCAN_gap_without_the_coupling_eV": 5.38, "r²SCAN_gap_with_the_coupling_eV": 5.37, "valence_top_at": "Γ", "conduction_bottom_at": "Γ", "valence_spin_splitting_meV": 0, "valence_spin_splitting_coefficient_α_eV_Å": 0, "conduction_spin_splitting_meV": 0, "conduction_spin_splitting_coefficient_α_eV_Å": 0}, "ground_state": {"method": "r²SCAN+rVV10", "program": "dft", "energy_above_hull_meV_per_atom": 46, "magnetic_order": "none"}, "notes_on_the_results": {"notes": ["Without the coupling, the valence edge at Γ has three levels within 201 meV. With it, the second pair of levels there lies 124 meV lower than the first, and the third 239 meV lower. The closest fit to one threefold level has a split-off energy of 109 meV. That doesn't count as a value, since without the coupling another level lies only 245 meV beyond them, and may be among those pairs.", "Without the coupling, the conduction edge isn't a threefold level that lies clear of the other bands, so it gets no split-off energy."]}, "run_times": {"this_property": ["r²SCAN single point, 2 runs (8 atoms): 8 s (45 k-points) and 17 s (144 k-points) on 4 vCPUs (Intel Xeon).", "r²SCAN single point with band energies, 2 runs (8 atoms, 45 k-points): 10 s (bands at 4 k-points) and 17 s (bands at 63 k-points) on 4 vCPUs (Intel Xeon).", "r²SCAN+SOC single point with band energies (8 atoms, 45 k-points, with a search for the band edges over many further k-points): 4 s on 16 vCPUs (AMD EPYC).", "Together these used 4.5 vCPU-minutes."]}}